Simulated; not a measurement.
{"material": "amorphous Zr₄₀Al₃₄Hf₂₆ oxide", "family": "amorphous high-κ oxides", "design": {"base": "Zr", "second": "Hf", "second_percent": 26, "third": "Al", "third_percent": 34, "fourth": null, "fourth_percent": 0, "nitrogen": 0}, "nominal_atomic_percent": {"Al": 12.01, "Hf": 9.19, "O": 64.66, "Zr": 14.13}, "method": "One cell of this glass, which learned potentials quenched from the melt and DFT then relaxed. One cell's values scatter about the glass's. Springs kept the hot anions from pairing. So fast a quench leaves more disorder than a real glass has, and the composition may really crystallise or unmix. VASP then calculated the cells in r²SCAN+rVV10 at one k-point, without spin. A cell counts as relaxed if no force is over 0.15 eV/Å. A learned potential proposes how the ions follow a strain or a field, and directions in which it slides are pinned. That can leave one cell's modulus a fifth too high. The moduli are Voigt's averages, an upper bound. Neighbours are counted within 1.32 times the cation's usual distance to its three nearest anions, and their means are over the cations. The mean bond length averages each kind of bond's median. The formation energy is from the elements' crystals and molecules, whose runs had their own cutoff and k-meshes, with no correction. The electrons' responses are plain r²SCAN's. The spectrum is of independent electrons on a finer mesh, with the empty bands raised by HSE06's shift. Tauc's line is fitted where α is 30,000 to 200,000 per cm, and no gap is given where it ends well below the cells' lowest transitions. The index is at 633 nm, from ε∞ in a finite field, with that spectrum's dispersion.", "check_against_measurements": {"summary": "Against measurements on dense films and bulk glasses of oxides and oxynitrides, this method's mean error, and its root-mean-square error in a change, were: density 1% low and 5% (45 cases); Young's modulus 18% low and 21% (29 cases); index 1% high and 3% (34 cases); dielectric constant κ 3% low and 37% (76 cases); Tauc gap 13% low and 23% (31 cases, and 1 with no value). Over amorphous materials of all sorts, they were 1% high and 2% for 50 bond lengths, and 1% high and 13% for 53 coordination numbers. No formation energy or thermal conductivity was compared.", "properties": {"density": {"bar": "met", "least_change_taken_as_resolved": "12%"}, "Young's modulus": {"bar": "missed, with an error in a change of 21% (23% among films), against a bar of 11% and 64% for predicting no change", "least_change_taken_as_resolved": "26%"}, "refractive index": {"bar": "missed, with an error in a change of 4.1% among films, against a bar of 3.5% and 19% for predicting no change", "least_change_taken_as_resolved": "7%"}, "dielectric constant κ": {"bar": "missed, with an error in a change of 37% (45% among films), against a bar of 15% and 90% for predicting no change", "least_change_taken_as_resolved": "57%"}, "Tauc gap": {"bar": "missed, with an error in a change of 23%, against a bar of 9% and 39% for predicting no change", "least_change_taken_as_resolved": "26%"}, "mean bond length": {"bar": "missed, with an error in a change of 2.7% among films, against a bar of 2% and 22% for predicting no change", "least_change_taken_as_resolved": "4%"}, "mean coordination number": {"bar": "missed, with an error in a change of 13% (15% among films), against a bar of 10% and 69% for predicting no change", "least_change_taken_as_resolved": "17%"}}}, "known_limit": "In the comparison with measurements, five of nine films with much La or Zr had a calculated κ of 1.6 to 1.8 times the measured one, though two of LaLuO₃ had a third too little. So a rise in κ that comes from adding either may not be real.", "atoms_in_the_cell": {"Al": 12, "Hf": 10, "O": 66, "Zr": 14}, "density_g_per_cm3": 5.869, "youngs_modulus_gpa": 149.854, "mean_coordination": 5.611, "mean_bond_length_angstrom": 2.032, "formation_energy_ev_per_atom": -3.54, "bulk_modulus_gpa": 117.767, "shear_modulus_gpa": 58.176, "failures": [], "structure_from_the_learned_potential": {"cubic_cell_side_angstrom": 10.813, "positions_angstrom": {"Al": [[4.037, 6.18, 1.634], [4.458, 7.845, 6.296], [9.164, 5.327, 10.482], [4.752, 9.243, 2.142], [1.988, 9.866, 0.482], [6.718, 6.596, 1.728], [6.871, 7.423, 4.556], [10.376, 3.843, 5.525], [5.661, 10.096, 4.723], [3.459, 2.424, 1.913], [8.879, 8.125, 6.696], [3.868, 2.731, 7.724]], "Hf": [[7.627, 8.203, 9.74], [4.834, 5.789, 9.048], [7.178, 4.935, 6.1], [9.001, 4.848, 2.898], [1.478, 4.447, 2.934], [1.009, 8.339, 6.18], [4.338, 2.46, 4.586], [10.1, 0.332, 5.75], [2.468, 10.599, 4.478], [6.46, 3.485, 1.237]], "O": [[3.09, 8.98, 6.165], [9.851, 9.121, 5.611], [1.479, 8.763, 3.972], [3.6, 0.876, 5.804], [6.935, 9.076, 3.956], [8.953, 4.686, 4.886], [0.051, 5.79, 0.025], [5.186, 2.521, 2.322], [3.312, 3.753, 3.315], [6.09, 10.277, 1.601], [3.105, 1.287, 3.263], [10.301, 0.919, 7.711], [1.492, 8.721, 8.163], [1.488, 6.049, 8.636], [4.243, 9.64, 3.765], [9.696, 9.106, 9.815], [1.13, 4.152, 4.842], [3.653, 1.579, 0.304], [3.41, 4.19, 8.718], [8.759, 0.494, 3.538], [3.684, 9.735, 0.863], [7.05, 10.243, 9.817], [7.539, 6.378, 3.309], [8.072, 5.306, 1.086], [0.535, 0.605, 3.982], [5.611, 9.404, 6.353], [8.792, 3.787, 9.777], [6.405, 1.966, 10.679], [1.184, 8.319, 0.565], [1.225, 10.515, 6.212], [4.659, 10.442, 8.762], [2.099, 3.411, 1.052], [2.389, 6.191, 2.276], [10.321, 7.396, 7.36], [3.542, 3.564, 6.186], [3.613, 5.986, 10.733], [5.362, 6.865, 5.16], [8.259, 3.67, 7.206], [5.517, 5.208, 1.806], [5.108, 7.551, 1.989], [5.91, 7.393, 9.436], [7.846, 6.937, 5.96], [9.77, 8.656, 2.515], [8.981, 0.241, 1.046], [6.021, 4.432, 10.194], [10.537, 3.307, 2.505], [7.884, 3.108, 2.709], [6.045, 4.821, 7.694], [1.91, 10.578, 9.713], [7.906, 9.075, 7.8], [10.707, 5.912, 2.947], [1.729, 6.564, 5.718], [5.506, 2.017, 7.842], [0.957, 3.422, 9.39], [7.546, 8.014, 0.967], [7.861, 0.518, 6.114], [1.16, 0.449, 1.269], [8.892, 6.663, 9.412], [0.185, 4.117, 7.131], [10.449, 1.637, 10.253], [2.63, 1.628, 8.302], [9.676, 2.268, 5.268], [6.245, 3.503, 5.023], [3.905, 6.604, 7.442], [8.03, 1.435, 8.63], [5.895, 0.99, 4.444]], "Zr": [[1.737, 1.735, 10.253], [7.664, 1.971, 4.605], [9.162, 0.205, 9.806], [0.175, 7.562, 9.297], [1.863, 4.959, 10.267], [2.156, 5.075, 6.842], [6.891, 3.189, 8.84], [5.23, 0.281, 10.717], [8.106, 9.668, 2.271], [0.689, 7.728, 2.47], [6.598, 10.743, 7.703], [10.013, 2.824, 8.386], [10.399, 1.228, 2.336], [2.76, 10.428, 7.811]]}}, "structure_relaxed_by_dft": {"cubic_cell_side_angstrom": 10.791, "positions_angstrom": {"Al": [[4.036, 6.148, 1.65], [4.436, 7.81, 6.28], [9.145, 5.315, 10.462], [4.747, 9.219, 2.136], [1.985, 9.839, 0.472], [6.708, 6.571, 1.73], [6.849, 7.413, 4.547], [10.358, 3.843, 5.521], [5.635, 10.084, 4.722], [3.46, 2.432, 1.901], [8.87, 8.111, 6.68], [3.853, 2.724, 7.713]], "Hf": [[7.614, 8.186, 9.729], [4.822, 5.775, 9.036], [7.148, 4.944, 6.078], [8.991, 4.842, 2.897], [1.481, 4.436, 2.943], [1.011, 8.316, 6.15], [4.338, 2.473, 4.575], [10.078, 0.326, 5.735], [2.448, 10.599, 4.45], [6.47, 3.469, 1.231]], "O": [[3.079, 8.948, 6.139], [9.828, 9.1, 5.584], [1.473, 8.763, 3.941], [3.597, 0.875, 5.782], [6.912, 9.065, 3.958], [8.926, 4.669, 4.881], [0.04, 5.787, 0.058], [5.19, 2.502, 2.31], [3.333, 3.773, 3.299], [6.087, 10.246, 1.596], [3.088, 1.304, 3.245], [10.286, 0.896, 7.727], [1.495, 8.701, 8.138], [1.483, 6.036, 8.63], [4.229, 9.631, 3.751], [9.678, 9.087, 9.806], [1.142, 4.106, 4.848], [3.647, 1.589, 0.295], [3.401, 4.17, 8.718], [8.755, 0.493, 3.544], [3.679, 9.713, 0.858], [7.035, 10.221, 9.797], [7.522, 6.362, 3.313], [8.058, 5.297, 1.09], [0.517, 0.617, 3.972], [5.593, 9.369, 6.341], [8.772, 3.771, 9.772], [6.396, 1.966, 10.643], [1.189, 8.289, 0.54], [1.22, 10.494, 6.192], [4.65, 10.427, 8.744], [2.087, 3.399, 1.059], [2.383, 6.177, 2.27], [10.309, 7.376, 7.334], [3.544, 3.564, 6.176], [3.617, 5.959, 10.725], [5.354, 6.82, 5.16], [8.235, 3.682, 7.198], [5.515, 5.181, 1.81], [5.101, 7.526, 2.0], [5.892, 7.394, 9.378], [7.827, 6.931, 5.951], [9.745, 8.615, 2.487], [8.952, 0.238, 1.046], [6.023, 4.444, 10.174], [10.52, 3.311, 2.508], [7.888, 3.089, 2.701], [6.009, 4.804, 7.667], [1.896, 10.557, 9.689], [7.911, 9.065, 7.789], [10.695, 5.9, 2.987], [1.721, 6.542, 5.67], [5.488, 2.013, 7.816], [0.938, 3.427, 9.38], [7.521, 7.986, 0.964], [7.846, 0.5, 6.099], [1.162, 0.431, 1.272], [8.869, 6.644, 9.381], [0.176, 4.126, 7.127], [10.42, 1.646, 10.274], [2.608, 1.63, 8.277], [9.648, 2.268, 5.31], [6.233, 3.506, 4.997], [3.871, 6.571, 7.42], [8.013, 1.439, 8.602], [5.888, 0.992, 4.435]], "Zr": [[1.73, 1.74, 10.228], [7.653, 1.975, 4.59], [9.152, 0.213, 9.773], [0.176, 7.557, 9.28], [1.852, 4.955, 10.263], [2.155, 5.068, 6.823], [6.872, 3.191, 8.811], [5.225, 0.284, 10.695], [8.089, 9.648, 2.275], [0.698, 7.698, 2.452], [6.59, 10.713, 7.684], [9.977, 2.82, 8.358], [10.369, 1.235, 2.3], [2.749, 10.406, 7.79]]}}, "run_times": ["melt and quench on the learned potential PET-MAD-S 1.6 (with VASP's single points, to correct its pressure), 6 runs (99 to 102 atoms): 5,981 to 6,353 s each on 4 vCPUs (AMD EPYC).", "r²SCAN+rVV10 relaxation in VASP, 6 runs (99 to 102 atoms): 266 to 686 s each on 16 vCPUs (AMD EPYC, Intel Xeon).", "r²SCAN response to a field in VASP, 4 runs (99 atoms): 788 to 1,807 s each on 16 vCPUs (AMD EPYC, Intel Xeon).", "r²SCAN+rVV10 force constants in VASP, 4 runs (99 atoms): 469 to 781 s each on 16 vCPUs (AMD EPYC, Intel Xeon).", "r²SCAN+rVV10 elastic constants in VASP, 6 runs (99 to 102 atoms): 662 to 1,732 s each on 16 vCPUs (AMD EPYC, Intel Xeon).", "HSE06 levels in VASP, 4 runs (99 atoms): 210 to 241 s each on 16 vCPUs (AMD EPYC, Intel Xeon).", "r²SCAN optical spectrum in VASP, 4 runs (99 atoms): 498 to 777 s each on 16 vCPUs (Intel Xeon)."]}